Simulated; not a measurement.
{"material": "amorphous Sn₀.₉Si₀.₁O₂ on 4H-SiC", "family": "amorphous insulators on GaN and silicon carbide", "design": {"channel": "4H-SiC", "host": "Sn", "guest": "Si", "share": 0.1, "nitrogen": 0}, "what": "one cell of amorphous Sn₀.₉Si₀.₁O₂", "formula": "Sn33O74Si4", "method": "Quenched from the melt with the learned potential PET-MAD, which also gave the vibrations, and relaxed with its cell in r²SCAN (our DFT code). The gap with vibrations is from one snapshot, so its difference from the gap at rest is noisy. A gap is at Γ. It passes over one filled level for every 20 anions, and up to as many empty ones that are spread over fewer than ten atoms. The optical permittivity is from r²SCAN in VASP.", "check_against_measurements": {"summary": "Barriers for holes were compared with 18 photoemission values from three groups, mostly of simple oxides on GaN. A change of insulator within one group's values was 0.63 eV off, against 1.03 eV for predicting no change, but among the metal oxides alone it was hardly better than predicting no change. Barriers for electrons failed the same check (1.6 eV off, no better than no change), and oxynitrides, the interface's own dipole and the other properties are unchecked.", "properties": {"barrier for holes": {"bar": "missed, with an error in a change of 0.63 eV, where 0.5 was allowed and predicting no change gives 1.03", "least_change_taken_as_resolved": "0.65 eV"}}, "failed": {"barrier for electrons": "an error in a change of 1.63 eV, against a bar of 0.50 and 1.60 for predicting no change"}}, "known_limit": "Against 12 measured cases on GaN and SiC, ten of this method's conduction edges were within about 0.8 eV, as often high as low. MgO's was about 3 eV too low, and that of an oxide of Al and Ti 1.5 eV too high. So a change in the barrier for electrons between insulators was no better than predicting none.", "caveats": ["By our own rule, a cell is partly crystallised if its cations' strongest Bragg peak is over half a perfect crystal's. Glassy ones have 0.15 to 0.4 of it, and some lie between.", "The hybrid's gaps of these glasses can miss those of real films by about 2 eV either way. Silica's is 9.9 eV against a measured 8.9 (Afanas'ev and Stesmans, 2000), and MgO's barriers on GaN are 2.3 eV for holes and 0.1 for electrons, against a measured 1.2 and 2.8 (Supardan and colleagues, 2019)."], "quench_ps": 14.7, "partly_crystallised": false, "density_g_cm3": 5.358, "optical_permittivity_zz": 3.64, "gap_ev": {"r2scan": 1.564, "hse06": 2.617, "dielectric_dependent_pbe0": 3.589, "dielectric_dependent_pbe0_with_vibrations": 3.414}, "cations": {"Si": {"anions_around": 4.0, "median_bond_angstrom": 1.624}, "Sn": {"anions_around": 5.333, "median_bond_angstrom": 2.044}}, "largest_force_left_ev_angstrom": 0.049, "structure_from_learned_potential": {"lattice_angstrom": [[11.666, 0.0, 0.0], [0.0, 11.666, 0.0], [0.0, 0.0, 11.666]], "sites_fractional": [["O", 0.401, 0.3787, 0.321], ["O", 0.6963, 0.1021, 0.8032], ["O", 0.0195, 0.1407, 0.8864], ["Sn", 0.3986, 0.4083, 0.5624], ["O", 0.9403, 0.7535, 0.2863], ["Sn", 0.1106, 0.7556, 0.7921], ["Sn", 0.6737, 0.2252, 0.2386], ["O", 0.6291, 0.0624, 0.0288], ["O", 0.4416, 0.2799, 0.6861], ["O", 0.1116, 0.1883, 0.4081], ["O", 0.8707, 0.2641, 0.4757], ["O", 0.318, 0.5202, 0.1528], ["O", 0.1241, 0.2889, 0.0763], ["O", 0.5445, 0.4748, 0.622], ["O", 0.9202, 0.0093, 0.4505], ["Sn", 0.4157, 0.7104, 0.8606], ["Sn", 0.457, 0.0212, 0.3079], ["Sn", 0.8761, 0.0797, 0.8061], ["O", 0.9021, 0.7771, 0.538], ["Sn", 0.6765, 0.2237, 0.9667], ["O", 0.6745, 0.8643, 0.7535], ["Sn", 0.949, 0.1384, 0.3495], ["Sn", 0.5728, 0.1717, 0.7042], ["Sn", 0.6534, 0.5805, 0.5456], ["O", 0.9316, 0.715, 0.7813], ["O", 0.0714, 0.5691, 0.7119], ["O", 0.1011, 0.0587, 0.6352], ["O", 0.1098, 0.8714, 0.4104], ["Sn", 0.8093, 0.7515, 0.1674], ["O", 0.9366, 0.2919, 0.27], ["O", 0.4501, 0.8335, 0.72], ["O", 0.4992, 0.0222, 0.6217], ["Si", 0.4253, 0.9719, 0.7348], ["O", 0.8162, 0.9787, 0.939], ["O", 0.8989, 0.943, 0.6962], ["O", 0.0338, 0.0614, 0.2241], ["Sn", 0.1522, 0.4181, 0.7319], ["O", 0.1037, 0.9172, 0.85], ["Sn", 0.2745, 0.242, 0.3329], ["O", 0.3245, 0.2488, 0.1562], ["O", 0.1126, 0.4028, 0.8938], ["Si", 0.5921, 0.6038, 0.2699], ["O", 0.428, 0.951, 0.1597], ["O", 0.2454, 0.6812, 0.2985], ["O", 0.1534, 0.8321, 0.1376], ["Sn", 0.2171, 0.679, 0.1125], ["Sn", 0.8063, 0.7918, 0.6849], ["Sn", 0.7862, 0.0198, 0.1133], ["Si", 0.8203, 0.269, 0.6093], ["O", 0.2957, 0.2822, 0.504], ["O", 0.2711, 0.6944, 0.7829], ["O", 0.3547, 0.352, 0.9765], ["Sn", 0.642, 0.9512, 0.8923], ["O", 0.0894, 0.5619, 0.1329], ["Sn", 0.901, 0.5394, 0.7201], ["Sn", 0.4433, 0.3932, 0.1441], ["O", 0.5792, 0.2953, 0.8477], ["O", 0.7533, 0.6206, 0.6868], ["O", 0.5619, 0.9317, 0.4006], ["O", 0.2529, 0.144, 0.9517], ["O", 0.5097, 0.7144, 0.246], ["O", 0.905, 0.1844, 0.6756], ["O", 0.5415, 0.8122, 0.9425], ["O", 0.5791, 0.2928, 0.0982], ["Sn", 0.0478, 0.8957, 0.2476], ["Sn", 0.2123, 0.7433, 0.4745], ["O", 0.9344, 0.415, 0.0721], ["O", 0.4875, 0.5561, 0.8749], ["O", 0.9006, 0.4755, 0.8743], ["O", 0.4945, 0.0362, 0.8369], ["O", 0.0693, 0.3669, 0.5934], ["Sn", 0.504, 0.8126, 0.1121], ["O", 0.3622, 0.7302, 0.0307], ["Sn", 0.1677, 0.0732, 0.8161], ["Sn", 0.0502, 0.4039, 0.1983], ["O", 0.2971, 0.0067, 0.731], ["O", 0.8232, 0.4013, 0.6502], ["O", 0.1097, 0.675, 0.9509], ["O", 0.6798, 0.8634, 0.1278], ["O", 0.7268, 0.6419, 0.2659], ["O", 0.1765, 0.3897, 0.3113], ["O", 0.9004, 0.8987, 0.1437], ["Sn", 0.2922, 0.5205, 0.3257], ["O", 0.101, 0.6161, 0.47], ["O", 0.3251, 0.545, 0.4892], ["Sn", 0.1398, 0.2134, 0.5738], ["O", 0.5656, 0.5633, 0.4005], ["Sn", 0.016, 0.9267, 0.5601], ["O", 0.5624, 0.5107, 0.1722], ["O", 0.8298, 0.2465, 0.8873], ["O", 0.9564, 0.5104, 0.312], ["O", 0.6457, 0.7527, 0.5533], ["O", 0.8149, 0.5473, 0.4763], ["Sn", 0.977, 0.574, 0.994], ["Sn", 0.4418, 0.4, 0.8268], ["Sn", 0.9802, 0.3067, 0.9436], ["Sn", 0.8456, 0.4025, 0.3777], ["O", 0.6941, 0.3668, 0.3237], ["Si", 0.2554, 0.2537, 0.0312], ["O", 0.1941, 0.237, 0.7364], ["O", 0.1293, 0.8082, 0.6233], ["O", 0.3185, 0.4561, 0.7159], ["O", 0.6872, 0.2289, 0.5962], ["O", 0.36, 0.8173, 0.484], ["O", 0.7857, 0.2012, 0.1004], ["Sn", 0.5125, 0.8546, 0.5409], ["O", 0.8432, 0.6656, 0.0307], ["O", 0.5289, 0.1718, 0.2997], ["Sn", 0.9457, 0.6531, 0.4211], ["O", 0.7789, 0.0882, 0.28], ["O", 0.308, 0.0794, 0.3538]]}, "structure_after_r2scan": {"lattice_angstrom": [[11.42, -0.282, 0.038], [-0.282, 11.704, -0.347], [0.038, -0.347, 12.105]], "sites_fractional": [["O", 0.4081, 0.3658, 0.3263], ["O", 0.6827, 0.1024, 0.8036], ["O", 0.0128, 0.1341, 0.8827], ["Sn", 0.381, 0.4121, 0.589], ["O", 0.9503, 0.7581, 0.2846], ["Sn", 0.1082, 0.7579, 0.7916], ["Sn", 0.6915, 0.2196, 0.2279], ["O", 0.6267, 0.0507, 0.0224], ["O", 0.4416, 0.2992, 0.702], ["O", 0.1133, 0.1916, 0.421], ["O", 0.8747, 0.2571, 0.4726], ["O", 0.3396, 0.5194, 0.1806], ["O", 0.1228, 0.2867, 0.0733], ["O", 0.5404, 0.4789, 0.6045], ["O", 0.9478, 0.9909, 0.4167], ["Sn", 0.3979, 0.6913, 0.8929], ["Sn", 0.458, 0.0266, 0.3064], ["Sn", 0.8653, 0.0854, 0.7942], ["O", 0.8878, 0.7881, 0.5232], ["Sn", 0.674, 0.2123, 0.9675], ["O", 0.6557, 0.846, 0.7497], ["Sn", 0.9579, 0.1381, 0.3431], ["Sn", 0.5822, 0.202, 0.709], ["Sn", 0.6421, 0.583, 0.5254], ["O", 0.9231, 0.7348, 0.7578], ["O", 0.0713, 0.5755, 0.7248], ["O", 0.0949, 0.0595, 0.6327], ["O", 0.1229, 0.8621, 0.4224], ["Sn", 0.822, 0.7554, 0.1681], ["O", 0.9461, 0.29, 0.2708], ["O", 0.4173, 0.864, 0.6555], ["O", 0.5156, 0.0623, 0.6346], ["Si", 0.423, 0.9917, 0.7144], ["O", 0.8103, 0.9763, 0.9216], ["O", 0.8805, 0.9551, 0.6758], ["O", 0.0664, 0.0678, 0.2312], ["Sn", 0.1346, 0.4212, 0.7426], ["O", 0.1094, 0.9226, 0.8421], ["Sn", 0.2682, 0.239, 0.3374], ["O", 0.3224, 0.24, 0.1606], ["O", 0.0814, 0.4144, 0.8973], ["Si", 0.5952, 0.61, 0.2638], ["O", 0.4358, 0.9477, 0.1629], ["O", 0.2119, 0.643, 0.3215], ["O", 0.1737, 0.8267, 0.1754], ["Sn", 0.2291, 0.6721, 0.1584], ["Sn", 0.7909, 0.7963, 0.6669], ["Sn", 0.7951, 0.009, 0.094], ["Si", 0.8387, 0.2828, 0.6066], ["O", 0.3121, 0.2688, 0.5099], ["O", 0.2852, 0.7251, 0.7874], ["O", 0.3532, 0.3484, 0.9947], ["Sn", 0.6252, 0.9436, 0.8803], ["O", 0.1048, 0.5539, 0.1144], ["Sn", 0.8924, 0.5609, 0.7235], ["Sn", 0.453, 0.3832, 0.1591], ["O", 0.5708, 0.2914, 0.8651], ["O", 0.7453, 0.6227, 0.6629], ["O", 0.5494, 0.9423, 0.4056], ["O", 0.251, 0.1401, 0.9527], ["O", 0.5126, 0.7138, 0.2348], ["O", 0.9074, 0.1968, 0.6771], ["O", 0.5367, 0.799, 0.9465], ["O", 0.5874, 0.282, 0.1024], ["Sn", 0.0592, 0.9058, 0.2692], ["Sn", 0.1984, 0.7266, 0.4887], ["O", 0.9322, 0.4103, 0.0712], ["O", 0.4791, 0.5477, 0.8968], ["O", 0.8693, 0.5001, 0.8671], ["O", 0.4691, 0.9946, 0.8403], ["O", 0.1045, 0.368, 0.5898], ["Sn", 0.5136, 0.8132, 0.1125], ["O", 0.3585, 0.7184, 0.0543], ["Sn", 0.1697, 0.0771, 0.8126], ["Sn", 0.0531, 0.4115, 0.1959], ["O", 0.3049, 0.0578, 0.7135], ["O", 0.8712, 0.4176, 0.6261], ["O", 0.096, 0.6845, 0.938], ["O", 0.6906, 0.8592, 0.1242], ["O", 0.7301, 0.6624, 0.2749], ["O", 0.1799, 0.3855, 0.306], ["O", 0.9156, 0.9044, 0.1434], ["Sn", 0.313, 0.5115, 0.3451], ["O", 0.062, 0.6171, 0.4947], ["O", 0.3054, 0.5307, 0.507], ["Sn", 0.1561, 0.2092, 0.5828], ["O", 0.5467, 0.5728, 0.385], ["Sn", 0.0156, 0.9228, 0.5531], ["O", 0.5802, 0.5047, 0.1718], ["O", 0.8257, 0.2507, 0.8851], ["O", 0.9567, 0.5121, 0.3059], ["O", 0.6402, 0.7551, 0.5377], ["O", 0.7995, 0.5453, 0.4571], ["Sn", 0.981, 0.5642, 0.9833], ["Sn", 0.4267, 0.3915, 0.8485], ["Sn", 0.98, 0.2887, 0.9592], ["Sn", 0.8584, 0.3966, 0.3838], ["O", 0.7073, 0.3609, 0.3179], ["Si", 0.2563, 0.2446, 0.0407], ["O", 0.1817, 0.2455, 0.75], ["O", 0.1298, 0.811, 0.6285], ["O", 0.3088, 0.4626, 0.7428], ["O", 0.6975, 0.2636, 0.6098], ["O", 0.3631, 0.7525, 0.4498], ["O", 0.7999, 0.1893, 0.0863], ["Sn", 0.4971, 0.8384, 0.5153], ["O", 0.8514, 0.6481, 0.0498], ["O", 0.5445, 0.17, 0.2946], ["Sn", 0.9289, 0.6589, 0.4096], ["O", 0.7923, 0.0858, 0.2628], ["O", 0.3058, 0.079, 0.3504]]}, "run_times": ["r²SCAN and HSE06 on the channel's crystal in our DFT code (8 atoms): 8 s on 16 vCPUs (Intel Xeon).", "melt, quench and vibrations of the glass with PET-MAD, 6 runs (111 atoms): 1,186 to 2,713 s each on 4 vCPUs (AMD EPYC, Intel Xeon).", "r²SCAN relaxation of the glass in our DFT code, 6 runs (111 atoms): 157 to 743 s each on 16 vCPUs (AMD EPYC, Intel Xeon).", "levels of the glass in our DFT code, once with HSE06 and twice with dielectric-dependent PBE0, 6 runs (111 atoms): 330 to 728 s each on 16 vCPUs (AMD EPYC, Intel Xeon).", "melt and quench of the insulator on the channel with PET-MAD, 10 runs (282 atoms): 537 to 2,251 s each on 16 vCPUs (AMD EPYC, Intel Xeon).", "r²SCAN relaxation of the stack in our DFT code, 10 runs (378 atoms): 231 to 531 s each on 16 vCPUs (Intel Xeon)."]}